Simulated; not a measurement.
{"formula": "EuSiF6", "space_group": "R-3m", "property": "band gap", "method": {"name": "HSE06, without phonons or spin–orbit coupling", "program": "our DFT code", "known_error": "In our tests on three rock-salt chalcogenides of divalent europium, HSE06's gap was 1 to 1.5 eV narrower than the measured one, and we have no test on its other compounds."}, "notes": ["The least direct gap is taken within one spin.", "With divalent europium this gap depends on the code: VASP's is usually about 0.3 eV narrower than our DFT code's.", "HSE06 with spin–orbit coupling isn't set up here for magnets.", "Coordinates of k are in the reciprocal axes of the conventional cell.", "The remaining notes are on the crystal's structure and ground state.", "r²SCAN can make the volume of a compound of divalent Eu 5% too small.", "Going by its formulas, the lowest mixture of competing phases holds more trivalent Eu than the crystal does. r²SCAN binds that ion too weakly, and so puts the crystal too low against that mixture, by up to about 30 meV per atom.", "r²SCAN puts europium's filled 4f states too high, so the real gap may be much wider than r²SCAN's.", "r²SCAN can choose the wrong magnetic order, or give one to a crystal that really has none."], "caution": "The crystal's structure or ground state is in some doubt; see the notes after the results.", "structure": {"cell": {"a": 6.981, "c": 6.664}, "sites": [["Eu", "3a", 0, 0, 0], ["Si", "3b", 0, 0, 0.5], ["F", "18h", 0.1128, 0.8872, 0.6504]], "relaxed_in": "r²SCAN", "starting_structure": "a calculated one, made by putting other elements into a structure from the Materials Project or the Crystallography Open Database and relaxing it with the learned potential PET-OMat"}, "values": {"band_gap_eV": 4.66, "gap_type": "indirect, but nearly direct", "valence_top_at": "zone-boundary point k = (0.5, 0, 0.5)", "conduction_bottom_at": "Γ", "least_direct_gap_eV": 4.67, "least_direct_gap_at": "Γ", "band_gap_with_spin_orbit_eV": null}, "ground_state": {"method": "r²SCAN", "program": "our DFT code", "energy_above_hull_meV_per_atom": 0, "band_gap_eV": 2.25, "magnetic_order": "ferromagnetic", "kind_of_order_is_decided_in_this_method": false}, "notes_on_the_results": {"notes": ["Both edges belong to the majority spin.", "The remaining notes are on the crystal's structure and ground state.", "The magnetic order is undecided, since the lowest states are too close to rank with confidence.", "The gap depends on the order: in r²SCAN and on the same k-points, another state, with opposed spins and no net moment, has a gap that is 0.18 eV wider."]}, "run_times": {"this_property": ["Our DFT code, HSE06 single point with band energies (8 atoms, 5×5×5 k-mesh, bands at 5 k-points, spin-polarised): 24 s on 16 vCPUs (AMD EPYC)."]}}